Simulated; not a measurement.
{"formula": "Sc8MgHf2", "space_group": "C2/m", "property": "orbital make-up of the electronic states", "method": {"name": "r²SCAN, with Löwdin's projections of the states", "program": "our DFT code", "known_error": "In our tests on 61 crystals, our DFT code and VASP agreed within 0.05 eV on a centre and 1 point on a share nine times in ten, but another choice of orbitals often changes a share by 10 to 60% of itself, and typically moves a centre by 0.1 eV, or by 0.3 for an early metal's d and 0.7 for a metal's p."}, "notes": ["Our DFT code projects the states on free atoms' orbitals, made orthogonal by Löwdin's method, and our own script averages over energy, so counts and shares are approximate.", "A shell's centre is the mean energy of the middle 80% of its filled states, over all its element's atoms, and its marks are the means around their 10% and 90% points. Its count includes its share of the bonds, so a formally empty shell has one too.", "Energies are from the Fermi level, and states are counted down to −17 eV. A shell may have gaps between its marks, so its centre is a mean and needn't be a level. Weight in a distant band can pull a mark far out, and the centre too.", "Densities of states are of both spins, and are converged to about 5%, except beside narrow peaks and in dips. Those at the Fermi level are averaged over about 0.1 eV, so beside a steep edge they take in its tail.", "The rest of the states lies in shells that aren't named, such as most elements' outer s, or in no orbital, as between the atoms. Most metals' empty p shells aren't projected on, so their neighbours' counts and shares take in part of that weight.", "The d shell of Sc is wide enough to take in part of the neighbours' states, so its weight in the filled states and at the Fermi level can be too high.", "These states are calculated without spin–orbit coupling, which would split Hf 5d.", "The remaining notes are on the crystal's structure and ground state.", "r²SCAN can give a metal moments that are too large, or that the real one lacks, and can choose the wrong order."], "structure": {"cell": {"a": 16.768, "b": 4.511, "c": 7.313, "beta": 105.39}, "sites": [["Sc", "4i", 0.0971, 0, 0.4545], ["Sc", "4i", 0.1846, 0, 0.9098], ["Sc", "4i", 0.3575, 0, 0.8074], ["Sc", "4i", 0.4526, 0, 0.2803], ["Mg", "2a", 0, 0, 0], ["Hf", "4i", 0.2742, 0, 0.3729]], "relaxed_in": "r²SCAN", "starting_structure": "a calculated one from the Alexandria database"}, "values": {"filled_shells": {"Sc 3d": {"electrons_per_atom": 1.9, "centre_eV": -0.96, "lower_mark_eV": -2.3, "upper_mark_eV": -0.2}, "Hf 5d": {"electrons_per_atom": 3.2, "centre_eV": -1.11, "lower_mark_eV": -2.3, "upper_mark_eV": -0.3}}, "states_at_the_fermi_level_per_eV_per_atom": 1.03, "mean_states_per_eV_per_atom_in_ranges_from_the_fermi_level": {"−1.5 to 0 eV": 1.13, "−0.3 to 0 eV": 1.16, "0 to 0.3 eV": 1.23, "0 to 1.5 eV": 1.4}, "shares_at_the_fermi_level_percent": {"Sc 3d": 71, "Hf 5d": 13, "the rest": 16}, "states_at_the_fermi_level_per_eV_per_atom_of_its_element": {"Sc 3d": 1.0, "Hf 5d": 0.73}}, "ground_state": {"method": "r²SCAN", "program": "our DFT code", "energy_above_hull_meV_per_atom": 70, "magnetic_order": "antiferromagnetic"}, "notes_on_the_results": {"notes": ["Within 1.5 eV of the Fermi level the density of states, per eV and atom and averaged over about 0.1 eV, is highest (1.60) at +0.85 eV. Within 1.5 eV of the Fermi level it is lowest (0.70) at −1.30 eV."]}, "run_times": {"this_property": ["Our DFT code, r²SCAN single point with density of states (22 atoms, 5×5×5 k-mesh, 648-point k-mesh for the density of states, spin-polarised): 6.7 min on 16 vCPUs (AMD EPYC)."]}}